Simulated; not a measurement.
{"property": "adsorption energy", "adsorbate": "CH4", "adsorbate_name": "methane", "adsorbate_formula": "CH4", "surface": "bare α-Al₂O₃(1-102)", "series": ["Adsorption of the hydrides of C, N, O and F on bare α-Al₂O₃(1-102), changing the element", "Adsorption of CH4 on bare Al₂O₃, changing its form and face", "Adsorption of CH4 on α-Al₂O₃(1-102), changing how the surface is ended"], "definition": "The energy of the slab with one adsorbate, less those of the relaxed clean slab and the free adsorbate, so that a negative one means binding. It has no zero-point, thermal or spin–orbit term.", "method": "Plane-wave PAW DFT, with a dipole correction and Gaussian smearing of 0.01 eV, extrapolated to none. r²SCAN+rVV10 relaxed the slabs at a cutoff of 570 eV with the Γ point. rev-vdW-DF2, RPBE-D3, HSE06-D3 and ωB97M-V are self-consistent single points on those structures, at 510 eV (570 for ωB97M-V). D3 is the dftd3 library's, with zero damping for RPBE and Becke–Johnson damping for HSE06. The free adsorbate is in a box, at Γ. The DFT code's cutoffs are the middle of a smooth edge, and its single points have its search for lower electronic states. The slab's runs have no spin, and that with the adsorbate was tested for a magnetic state.", "slab": "The slab was cut from the bulk crystal, with 3 layers of five planes, of which the lowest is held. Its back is bare and relaxed. Its cell has 90 O and 60 Al, and one adsorbate on one side, which is 0.82 per nm².", "search": "The learned potential PET-MAD with D3 proposed poses from 80 starts and 48 further moves. DFT took a few steps in 9 trials, and went on to relax 4. The search was for the whole molecule, and didn't look for its reactions, whose products may lie much lower. Starts were put in contact, so a barrier may lie between the gas and a structure here.", "known_errors": "Against 25 measured energies of small molecules on bare MgO, TiO₂ and ZnO, r²SCAN+rVV10 passed our check. It missed them by 0.12 eV on average (20% of their mean), always binding too strongly, and changes between like cases by 0.08 eV (23%). The other methods' errors in the energies were 9% in rev-vdW-DF2, 17% in RPBE-D3, 24% in HSE06-D3 and 19% in ωB97M-V. In 76 adsorptions of molecules on silicon and, less often, its oxide and nitride, mostly weak ones, the mean differences from our values corrected to CCSD(T) were 8% (0.05 eV) for r²SCAN+rVV10, 10% for rev-vdW-DF2, 12% for ωB97M-V, 15% for RPBE-D3 and 17% for HSE06-D3. In 70 random cases, two searches that were at least as thorough as this one differed by over 0.05 eV in five (by up to 1.2 eV, or about 50%), and in a sixth only one of them found a minimum with the molecule whole. So a lower structure is missed in a few per cent or more. In 25 cases, 1.3 to 2 times the area moved the energy by 0.02 eV on average (1%), and 0.19 at most. In 27 cases on nine crystalline faces, a slab half as thick again moved it by 0.01 eV on average (1%) and 0.08 at most, but on rutile TiO₂(110) the thickness moved it by up to 0.3 eV (12%).", "adsorption_energy_eV": {"r²SCAN+rVV10": -0.31, "rev-vdW-DF2": -0.24, "RPBE-D3": -0.25, "HSE06-D3": -0.34, "ωB97M-V": -0.33}, "agreement": "The 5 functionals agree on the sign. They span 0.10 eV, or 32% of r²SCAN+rVV10's value.", "in_r²SCAN+rVV10": {"geometry": {"about": "A bond here is a distance within 0.4 Å of the sum of two covalent radii, or 0.3 Å with H.", "binding": "No atom of it is within bonding distance of the surface, and it has no ordinary hydrogen bond.", "pair_that_comes_nearest_to_a_bond_ang": {"adsorbate C to surface Al": 2.71}, "height_of_its_lowest_C_over_the_outermost_O_ang": 2.22, "its_most_changed_bonds_free_and_adsorbed_ang": {"C–H": [[1.088, 1.097], [1.087, 1.094], [1.088, 1.089], [1.087, 1.087]]}, "largest_move_in_the_slab_but_for_H_ang": {"Al": 0.06}, "shortest_distance_to_its_periodic_images_ang": 9.1}, "parts_of_the_energy_eV": {"straining_the_slab": 0.03, "straining_the_adsorbate": 0.02, "joining_the_two_in_those_shapes": -0.36}, "rVV10's_term_within_the_whole_eV": -0.14, "bader_charges_e": {"net_on_the_adsorbate's_atoms": -0.01}, "dipole_of_the_free_adsorbate_debye": 0.0, "shift_of_the_vacuum_level_on_adsorption_eV": -0.2, "vibrations": {"about": "Harmonic and unscaled. The slab is fixed. Modes against the surface are rough, and those under 100 cm⁻¹ aren't listed.", "free_per_cm": [3151, 3149, 3149, 3031, 1561, 1561, 1326, 1325, 1325], "adsorbed_per_cm": [3159, 3110, 3078, 2967, 1587, 1561, 1358, 1340, 1283, 275, 193, 138, 107], "change_of_zero_point_energy_on_adsorption_eV": 0.05}, "structure": {"about": "In Å, from the slab's nearest atom, with z along the outward normal.", "cell_ang": [[10.798, 0.0, 0.0], [0.674, 11.272, 0.0], [0.0, 0.0, 26.0]], "adsorbate": ["C -0.72 0.49 2.57", "H 0.33 0.41 2.26", "H -1.39 0.85 1.78", "H -0.76 1.23 3.36", "H -1.05 -0.48 2.93"], "nearest_atoms_of_the_slab": ["Al 0.00 0.00 0.00", "O -2.45 2.34 0.35", "O 1.74 0.08 0.35", "O -1.90 -0.21 -0.57", "O -0.23 1.80 -0.57", "O -0.22 -1.78 0.35", "Al -2.01 1.49 -1.34", "Al -1.10 3.51 -0.06", "O -4.41 0.48 0.35", "Al -3.53 -1.01 -0.06", "O 2.21 2.73 0.35", "Al -4.18 2.25 -0.06", "Al 3.08 1.25 -0.06"]}}, "orbital_levels_from_the_vacuum_eV": {"about": "A thin slab's edges differ from a thick crystal's, and may be those of either face. An empty level within 1.2 eV of the vacuum is left out.", "r²SCAN+rVV10": {"clean_slab_over_the_whole_zone": {"highest_filled": -6.55, "lowest_empty": -1.76}, "free_adsorbate": {"highest_filled": -9.78}, "with_the_adsorbate_on_the_mesh": {"highest_filled": -6.36, "lowest_empty": -1.55, "shares_of_those_on_the_adsorbate": [0.0, 0.03]}}, "HSE06": {"clean_slab_over_the_whole_zone": {"highest_filled": -7.35, "lowest_empty": -1.57}, "free_adsorbate": {"highest_filled": -10.58}, "with_the_adsorbate_on_the_mesh": {"highest_filled": -7.17, "lowest_empty": -1.37, "shares_of_those_on_the_adsorbate": [0.0, 0.05]}}}, "runs_below": "They are those on the slab with its adsorbate, and any that ran out of memory. The references' had like inputs, and are left out with their warnings. The first steps were stopped after six on purpose, which the DFT code can call a failure.", "run_times": ["search for poses with the learned potential PET-MAD-S 1.6.0 and D3 (155 atoms): 786 s on 16 vCPUs (Intel Xeon).", "r²SCAN+rVV10 first steps from several poses in the DFT code, 3 runs (155 atoms): 160 to 327 s each on 8 vCPUs (AMD EPYC, Intel Xeon).", "r²SCAN+rVV10 relaxation, 4 runs (155 atoms): 32 to 162 s each on 8 vCPUs (AMD EPYC, Intel Xeon).", "r²SCAN+rVV10 forces at displaced structures, for vibrations, in the DFT code (155 atoms): 1,208 s on 8 vCPUs (Intel Xeon).", "r²SCAN+rVV10 single point, 2 runs (155 atoms): 193 to 257 s each on 8 vCPUs (Intel Xeon).", "rev-vdW-DF2 and RPBE single points (155 atoms): 47 s on 8 vCPUs (AMD EPYC).", "HSE06 single point (155 atoms): 265 s on 8 vCPUs (AMD EPYC).", "ωB97M-V single point (155 atoms): 724 s on 8 vCPUs (AMD EPYC)."]}